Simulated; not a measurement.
{"formula": "Zr3Ni2RuGa3", "space_group": "P-62m", "property": "orbital make-up of the electronic states", "method": {"name": "r²SCAN, with Löwdin's projections of the states", "program": "our DFT code", "known_error": "In our tests on 61 crystals, our DFT code and VASP agreed within 0.05 eV on a centre and 1 point on a share nine times in ten, but another choice of orbitals often changes a share by 10 to 60% of itself, and typically moves a centre by 0.1 eV, or by 0.3 for an early metal's d and 0.7 for a metal's p."}, "notes": ["Our DFT code projects the states on free atoms' orbitals, made orthogonal by Löwdin's method, and our own script averages over energy, so counts and shares are approximate.", "A shell's centre is the mean energy of the middle 80% of its filled states, over all its element's atoms, and its marks are the means around their 10% and 90% points. Its count includes its share of the bonds, so a formally empty shell has one too.", "Energies are from the Fermi level, and states are counted down to −12 eV, or −17 for Zr 4d, Ga 4s and Ga 4p. A shell may have gaps between its marks, so its centre is a mean and needn't be a level. Weight in a distant band can pull a mark far out, and the centre too.", "Densities of states are of both spins, and are converged to about 5%, except beside narrow peaks and in dips. Those at the Fermi level are averaged over about 0.1 eV, so beside a steep edge they take in its tail.", "The rest of the states lies in shells that aren't named, such as most elements' outer s, or in no orbital, as between the atoms. Most metals' empty p shells aren't projected on, so their neighbours' counts and shares take in part of that weight."], "values": {"filled_shells": {"Zr 4d": {"electrons_per_atom": 3.1, "centre_eV": -2.4, "lower_mark_eV": -5.6, "upper_mark_eV": -0.4}, "Ni 3d": {"electrons_per_atom": 8.8, "centre_eV": -2.33, "lower_mark_eV": -3.2, "upper_mark_eV": -1.3}, "Ru 4d": {"electrons_per_atom": 7.4, "centre_eV": -2.41, "lower_mark_eV": -4.5, "upper_mark_eV": -1.0}, "Ga 4s": {"electrons_per_atom": 1.1, "centre_eV": -7.05, "lower_mark_eV": -8.5, "upper_mark_eV": -3.3}, "Ga 4p": {"electrons_per_atom": 2.4, "centre_eV": -2.87, "lower_mark_eV": -5.7, "upper_mark_eV": -0.5}}, "states_at_the_fermi_level_per_eV_per_atom": 0.3, "mean_states_per_eV_per_atom_in_ranges_from_the_fermi_level": {"−1.5 to 0 eV": 0.66, "−0.3 to 0 eV": 0.55, "0 to 0.3 eV": 0.43, "0 to 1.5 eV": 0.52}, "shares_at_the_fermi_level_percent": {"Zr 4d": 38, "Ga 4p": 21, "Ni 3d": 17, "Ru 4d": 13, "Ga 4s": 1, "the rest": 9}, "states_at_the_fermi_level_per_eV_per_atom_of_its_element": {"Zr 4d": 0.34, "Ni 3d": 0.23, "Ru 4d": 0.35, "Ga 4s": 0.012, "Ga 4p": 0.19}}, "structure": {"cell": {"a": 7.1, "c": 3.298}, "sites": [["Zr", "3f", 0.3927, 0, 0], ["Ni", "2d", "1/3", "2/3", 0.5], ["Ru", "1a", 0, 0, 0], ["Ga", "3g", 0.7174, 0, 0.5]], "relaxed_in": "r²SCAN", "starting_structure": "a calculated one from the Open Quantum Materials Database"}, "ground_state": {"method": "r²SCAN", "program": "our DFT code", "energy_above_hull_meV_per_atom": 36, "magnetic_order": "none"}, "notes_on_the_results": {"notes": ["Within 1.5 eV of the Fermi level the density of states, per eV and atom and averaged over about 0.1 eV, is highest (1.29) at the upper end of that range. Within 1.5 eV of the Fermi level it is lowest (0.11) at +1.05 eV."]}, "run_times": {"this_property": ["Our DFT code, r²SCAN single point with density of states (9 atoms, 396 k-points, 2,420-point k-mesh for the density of states): 22 s on 16 vCPUs (AMD EPYC)."]}}